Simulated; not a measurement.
{"formula": "C4H5N3O5", "space_group": "Cmc2_1", "property": "orbital make-up of the electronic states", "method": {"name": "r²SCAN+rVV10, with Löwdin's projections of the states", "program": "our DFT code", "known_error": "In our tests on 61 crystals, our DFT code and VASP agreed within 0.05 eV on a centre and 1 point on a share nine times in ten, but another choice of orbitals often changes a share by 10 to 60% of itself, and typically moves a centre by 0.1 eV, or by 0.3 for an early metal's d and 0.7 for a metal's p."}, "notes": ["Our DFT code projects the states on free atoms' orbitals, made orthogonal by Löwdin's method, and our own script averages over energy, so counts and shares are approximate.", "A shell's centre is the mean energy of the middle 80% of its filled states, over all its element's atoms, and its marks are the means around their 10% and 90% points. Its count includes its share of the bonds, so a formally empty shell has one too.", "Energies are from the valence-band top, and states are counted down to −12 eV. A shell may have gaps between its marks, so its centre is a mean and needn't be a level. Weight in a distant band can pull a mark far out, and the centre too.", "The shares of the highest filled and the lowest empty state are means over any states that are degenerate with them. Those within 0.3 eV can differ, since a flatter band nearby can outweigh that state.", "The rest of the states lies in shells that aren't named, such as most elements' outer s, or in no orbital, as between the atoms.", "The remaining notes are on the crystal's structure and ground state.", "In a crystal of molecules, the gap in r²SCAN+rVV10 was typically 35 to 45% narrower than by G₀W₀ in our tests."], "caution": "Some of these results are doubtful; see the notes after them.", "values": {"filled_shells": {"C 2p": {"electrons_per_atom": 2.0, "centre_eV": -6.27, "lower_mark_eV": -10.5, "upper_mark_eV": -1.8}, "H 1s": {"electrons_per_atom": 0.4, "centre_eV": -7.48, "lower_mark_eV": -10.3, "upper_mark_eV": -5.1}, "O 2p": {"electrons_per_atom": 4.7, "centre_eV": -3.54, "lower_mark_eV": -7.4, "upper_mark_eV": -0.7}, "N 2p": {"electrons_per_atom": 3.5, "centre_eV": -5.43, "lower_mark_eV": -10.8, "upper_mark_eV": -1.0}}, "shares_within_0.3_eV_of_the_valence_band_top_percent": {"O 2p": 64, "N 2p": 19, "C 2p": 7, "H 1s": 1, "the rest": 9}, "shares_within_0.3_eV_of_the_conduction_band_bottom_percent": {"N 2p": 38, "O 2p": 30, "C 2p": 29, "the rest": 3}, "shares_of_the_highest_filled_state_percent": {"O 2p": 67, "N 2p": 18, "C 2p": 8, "the rest": 8}, "shares_of_the_lowest_empty_state_percent": {"N 2p": 39, "C 2p": 29, "O 2p": 29, "the rest": 2}}, "structure": {"cell": {"a": 5.858, "b": 14.132, "c": 7.52}, "sites": [["C", "4a", 0, 0.0701, 0], ["C", "4a", 0, 0.2158, 0.1756], ["C", "4a", 0, 0.2208, 0.8375], ["C", "4a", 0, 0.2706, 0.0094], ["H", "4a", 0, 0.0811, 0.2734], ["H", "4a", 0, 0.088, 0.7283], ["H", "4a", 0, 0.3642, 0.4059], ["H", "4a", 0, 0.3882, 0.607], ["H", "4a", 0, 0.4827, 0.9343], ["O", "4a", 0, 0.0169, 0.497], ["O", "4a", 0, 0.2501, 0.3247], ["O", "4a", 0, 0.259, 0.6925], ["O", "4a", 0, 0.4143, 0.8878], ["O", "4a", 0, 0.4174, 0.49], ["N", "4a", 0, 0.1192, 0.1569], ["N", "4a", 0, 0.1231, 0.8476], ["N", "4a", 0, 0.3617, 0.0329]], "relaxed_in": "r²SCAN+rVV10", "starting_structure": "a measured one from the Crystallography Open Database"}, "ground_state": {"method": "r²SCAN+rVV10", "program": "our DFT code", "energy_above_hull_meV_per_atom": 207, "magnetic_order": "none"}, "notes_on_the_results": {"notes": ["What a shell has below the lowest energy that is counted, as in the 2s bands of N, O and F, is left out, so its count can be short. That limit may run through a band here, so the marks and centres of C 2p, H 1s and N 2p may depend on it.", "The remaining notes are on the crystal's structure and ground state.", "Its volume ends 5% smaller than in the measured structure from which it began. The calculation leaves out thermal and zero-point expansion."]}, "run_times": {"this_property": ["Our DFT code, r²SCAN+rVV10 single point with density of states (34 atoms, 100 k-points, 800-point k-mesh for the density of states): 72 s on 16 vCPUs (AMD EPYC)."]}}